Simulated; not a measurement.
{"material": "amorphous Al₄₈Si₄₇Sr₅ oxynitride with 23% N", "family": "silicate, aluminate and oxynitride glasses", "design": {"Al": 48, "Mg": 0, "Sr": 5, "La": 0, "Y": 0, "Sc": 0, "Ta": 0, "Ti": 0, "nitrogen": 23}, "nominal_atomic_percent": {"Al": 18.95, "Si": 18.55, "Sr": 1.97, "O": 46.61, "N": 13.92}, "method": "A learned potential (a NEP fitted to r²SCAN) cooled 16 melts of about 400 atoms from 3739 K at 7 K/ps in LAMMPS. Anions were kept from pairing in the melts, and any percentage of N in the name is of the anions. The densities and neighbours are the potential's, at 300 K, over the 16 that stayed amorphous. The mean coordination counts the anions around a cation, which lie within 2.4 Å of Al, 2.1 Å of Si and 3.3 Å of Sr, or 0.1 Å more for nitrogen. The neighbours are counted in the same way. The rest are means over small cells, which the potential quenched faster. r²SCAN in the DFT code relaxed the atoms without spin, in a cell whose volume the potential had set, and HSE06 was run on the result. A gap lies between a cell's highest filled and lowest empty levels at Γ, so tail and defect states count. The formation energy is from the elements' crystals and O₂ and N₂ molecules, with no correction. The quench is many orders of magnitude faster than any real melt's, and the glass has no hydrogen or pores, so a deposited film may be denser or lighter. This composition may crystallise, unmix or lose nitrogen when it is really melted.", "check_against_measurements": {"summary": "This method's density was compared with 56 measurements on bulk silicate, aluminate and oxynitride glasses, of which 23 were new after the potential's last refit. It was 4% low on average and 11% low at worst, in the only glass with Ta, and a change between two glasses was off by 3.7% (root mean square). Only one glass had Ti, and every one with nitrogen also had Mg, Sr, Sc, Y or La. The number density is the same quantity over the known mean mass, so it has the same errors. No deposited film was compared, and nor was any gap, formation energy or coordination number.", "properties": {"density": {"bar": "met", "least_change_taken_as_resolved": "8%"}, "number density": {"bar": "met", "least_change_taken_as_resolved": "8%"}}}, "density_g_per_cm3": {"mean": 2.842, "standard_error": 0.01}, "atoms_per_nm3": {"mean": 79.722, "standard_error": 0.297}, "mean_coordination": {"mean": 4.283, "standard_error": 0.006}, "formation_energy_ev_per_atom": {"mean": -2.56, "standard_error": 0.009}, "r2scan_gap_ev": {"mean": 3.719, "standard_error": 0.124}, "hse06_gap_ev": {"mean": 4.655, "standard_error": 0.133}, "each_glass_density_g_per_cm3": [2.886, 2.884, 2.849, 2.877, 2.756, 2.837, 2.84, 2.874, 2.896, 2.853, 2.834, 2.834, 2.829, 2.862, 2.777, 2.779], "neighbours": {"Al": {"O": {"number": 3.278, "distance_angstrom": 1.815}, "N": {"number": 0.929, "distance_angstrom": 1.884}}, "Si": {"O": {"number": 2.607, "distance_angstrom": 1.646}, "N": {"number": 1.395, "distance_angstrom": 1.722}}, "Sr": {"O": {"number": 6.591, "distance_angstrom": 2.747}, "N": {"number": 1.055, "distance_angstrom": 2.944}}}, "small_cells": {"asked": 6, "relaxed": 6, "with_hse06": 6, "whose_relaxation_ended_early": 0, "with_crystalline_order": 0}, "run_times": ["a learned potential's quench at 7 K/ps in LAMMPS, 4 melts to a run, 4 runs (398 to 403 atoms): 3,564 to 4,598 s each on 4 vCPUs (AMD EPYC, Intel Xeon).", "a learned potential's quench of 6 small cells in LAMMPS (81 atoms): 283 s on 4 vCPUs (AMD EPYC).", "r²SCAN relaxation, 6 runs (78 to 81 atoms): 17 to 56 s each on 16 vCPUs (AMD EPYC, Intel Xeon).", "r²SCAN single point, 6 runs (78 to 81 atoms): 6 to 8 s each on 16 vCPUs (AMD EPYC).", "HSE06 single point, 6 runs (78 to 81 atoms): 11 to 19 s each on 16 vCPUs (AMD EPYC)."]}